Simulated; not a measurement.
{"formula": "MgIn3", "space_group": "P4/mmm", "property": "orbital make-up of the electronic states", "method": {"name": "r²SCAN, with Löwdin's projections of the states", "program": "our DFT code", "known_error": "In our tests on 61 crystals, our DFT code and VASP agreed within 0.05 eV on a centre and 1 point on a share nine times in ten, but another choice of orbitals often changes a share by 10 to 60% of itself, and typically moves a centre by 0.1 eV, or by 0.3 for an early metal's d and 0.7 for a metal's p."}, "notes": ["Our DFT code projects the states on free atoms' orbitals, made orthogonal by Löwdin's method, and our own script averages over energy, so counts and shares are approximate.", "A shell's centre is the mean energy of the middle 80% of its filled states, over all its element's atoms, and its marks are the means around their 10% and 90% points. Its count includes its share of the bonds, so a formally empty shell has one too.", "Energies are from the Fermi level, and states are counted down to −17 eV. A shell may have gaps between its marks, so its centre is a mean and needn't be a level. Weight in a distant band can pull a mark far out, and the centre too.", "Densities of states are of both spins, and are converged to about 5%, except beside narrow peaks and in dips. Those at the Fermi level are averaged over about 0.1 eV, so beside a steep edge they take in its tail.", "The rest of the states lies in shells that aren't named, such as most elements' outer s, or in no orbital, as between the atoms. Most metals' empty p shells aren't projected on, so their neighbours' counts and shares take in part of that weight.", "These states are calculated without spin–orbit coupling, which would split In 5p."], "caution": "The crystal's structure or ground state is in some doubt; see the notes after the results.", "structure": {"cell": {"a": 3.319, "c": 8.905}, "sites": [["Mg", "1a", 0, 0, 0], ["In", "1b", 0, 0, 0.5], ["In", "2h", 0.5, 0.5, 0.2345]], "relaxed_in": "r²SCAN", "starting_structure": "a calculated one from the Alexandria database"}, "values": {"filled_shells": {"In 5s": {"electrons_per_atom": 1.4, "centre_eV": -4.77, "lower_mark_eV": -8.4, "upper_mark_eV": -1.0}, "In 5p": {"electrons_per_atom": 2.0, "centre_eV": -3.35, "lower_mark_eV": -7.5, "upper_mark_eV": -0.6}}, "states_at_the_fermi_level_per_eV_per_atom": 0.43, "mean_states_per_eV_per_atom_in_ranges_from_the_fermi_level": {"−1.5 to 0 eV": 0.41, "−0.3 to 0 eV": 0.42, "0 to 0.3 eV": 0.38, "0 to 1.5 eV": 0.42}, "shares_at_the_fermi_level_percent": {"In 5p": 61, "In 5s": 27, "the rest": 12}, "states_at_the_fermi_level_per_eV_per_atom_of_its_element": {"In 5s": 0.15, "In 5p": 0.35}}, "ground_state": {"method": "r²SCAN", "program": "our DFT code", "energy_above_hull_meV_per_atom": 30, "magnetic_order": "none"}, "notes_on_the_results": {"notes": ["Within 1.5 eV of the Fermi level the density of states, per eV and atom and averaged over about 0.1 eV, is highest (0.49) at +0.85 eV. Within 1.5 eV of the Fermi level it is lowest (0.37) at −1.45 eV.", "The remaining notes are on the crystal's structure and ground state.", "Another structure of this formula, one from the Materials Project in space group Pm-3m, lies 15 meV per atom below the crystal."]}, "run_times": {"this_property": ["Our DFT code, r²SCAN single point with density of states (4 atoms, 484 k-points, 3,200-point k-mesh for the density of states): 19 s on 4 vCPUs (AMD EPYC)."]}}